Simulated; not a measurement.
{"formula": "InAsS3", "space_group": "Cmc2_1", "property": "point defect", "of": {"defect": "interstitial H"}, "method": {"name": "DD-RSH-CAM supercell at one k-point, with the atoms held where r²SCAN+rVV10 left them after a search in PBEsol, and corrected for its size", "program": "VASP 6.6.1, with our DFT code for the band gap and the permittivities, and pydefect 0.10.1 for the correction", "known_error": "Hydrogen's levels were 0.13 eV from measured ones on average in eight semiconductors."}, "notes": ["Charges from +1 to −1 were calculated, in a supercell of 50 atoms whose images lie 9.7 Å apart. There, at one mean-value k-point, away from Γ, VASP relaxed eleven defect structures with PBEsol, and then, with r²SCAN+rVV10, the best at each charge that the defect held. A relaxation stops, often at its first step in the second functional, once it is predicted to gain under 4 meV more in the first or 8 meV in the second, and that gain is counted. One that runs out of steps may have up to 50 meV left. The size correction (after Kumagai and Oba) uses a static permittivity of 8 to 96 by axis.", "Only its likeliest places were calculated, so a lower one may have been missed. Only the nearest neighbours are listed, so longer bonds may be left out.", "The remaining notes are on the crystal's structure and ground state.", "The gap in r²SCAN+rVV10 is typically 20 to 30% too narrow, by our tests."], "values": {"host_band_gap_eV": 1.55, "stable_charges": [1, -1], "transition_levels": [{"charges": "+1/-1", "above_valence_band_eV": 1.11, "below_conduction_band_eV": 0.44}]}, "structure": {"cell": {"a": 3.692, "b": 18.704, "c": 6.313}, "sites": [["In", "4a", 0, 0.164, 0], ["As", "4a", 0, 0.3546, 0.001], ["S", "4a", 0, 0.0803, 0.3419], ["S", "4a", 0, 0.2505, 0.6501], ["S", "4a", 0, 0.4137, 0.3225]], "relaxed_in": "r²SCAN+rVV10", "starting_structure": "a calculated one from the Alexandria database"}, "ground_state": {"method": "r²SCAN+rVV10", "program": "our DFT code", "energy_above_hull_meV_per_atom": 40, "magnetic_order": "none"}, "notes_on_the_results": {"notes": ["VASP then ran DD-RSH-CAM on three of the defect's structures and on the perfect cell, with the atoms held. Those are the states that were stable in r²SCAN or might become so, and the hybrid hasn't tested any other charge. The valence-band top is the perfect cell's highest level, moved by r²SCAN's step from its k-point to the true top, and the gap of 1.5 eV is DD-RSH-CAM's by our DFT code. DD-RSH-CAM's share of exact exchange falls from 100% at short range to 11% at long range, which is the inverse of the crystal's electronic permittivity, and is half way between at 0.4 Å.", "As the Fermi level rises through the gap, the defect's charge goes from +1 to −1. (+1/−1) lies 1.11 eV above the valence-band top and 0.44 eV below the conduction-band bottom. It takes more than one electron at once (negative U), and there the charge 0 lies 0.43 eV higher by a hydrogen-like estimate.", "Counting from the valence-band top, the study from r²SCAN+rVV10's energies, in HSE06's gap of 1.5 eV, has (+1/−1) at 0.95 eV. That puts (+1/−1) 0.55 eV below HSE06's conduction-band bottom.", "At a charge of +1, it has 1 S at 1.38 Å. At a charge of −1, it has 1 As at 1.52 Å, and one As atom has moved 1.3 Å away from it."]}, "run_times": {"this_property": ["Our DFT code, r²SCAN DFPT permittivity and Born charges with their ground state (10 atoms, 60 k-points, further k-points of its own for the field's response): 28 s on 16 vCPUs (AMD EPYC).", "Our DFT code, RPA@r²SCAN dielectric matrix at one q-point with its ground state (10 atoms, 6 k-points, 909 empty bands, 150 eV screening cutoff): 31 s on 16 vCPUs (AMD EPYC).", "Our DFT code, DD-RSH-CAM single point (10 atoms, 100 k-points): 1.7 min on 16 vCPUs (Intel Xeon).", "Our DFT code, DD-RSH-CAM's screened stand-in single point with band energies (10 atoms, 100 k-points, bands at 2 k-points): 2.3 min on 16 vCPUs (Intel Xeon).", "Our DFT code, r²SCAN single point, 2 runs (10 atoms): 10 s (40 k-points) and 15 s (200 k-points) on 4 vCPUs (AMD EPYC).", "Our DFT code, r²SCAN single point with band energies, 3 runs (10 atoms, 40 k-points): from 10 s (bands at 8 k-points) to 21 s (bands at 63 k-points) on 4 vCPUs (AMD EPYC), summing to 45 s.", "Our DFT code, HSE06 single point with band energies (10 atoms, 100 k-points, bands at 2 k-points): 2.2 min on 16 vCPUs (Intel Xeon).", "Our DFT code, r²SCAN single point with band energies (10 atoms, 135 k-points, bands at 4 k-points): 17 s on 4 vCPUs (Intel Xeon).", "Our DFT code, r²SCAN DFPT Γ-point phonons, permittivity and Born charges with their ground state (10 atoms, 60 k-points, 240-point k-mesh for the density and further k-points of its own for the field's response): 67 s on 16 vCPUs (Intel Xeon).", "pydefect, finite-size charge corrections, 13 runs: 2 to 4 s each on 4 vCPUs (Intel Xeon), summing to 33 s.", "Its runs, timed or not, include those on the perfect crystal, and the semilocal search for the defect's structures."]}}